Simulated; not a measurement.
{"formula": "La3Ti2O7", "space_group": "I4/mmm", "property": "surface energy and work function", "of": {"face": "(1 0 1)", "termination": "half a plane of La, with O at 0.38 Å, La at 0.71 Å and O at 1.15 Å beneath it as cut"}, "method": {"name": "r²SCAN on a slab", "program": "dft", "known_error": "In our r²SCAN tests on four faces of Fe and Ni, work functions were 0.25 to 1.0 eV too low, and Fe's mean surface energy matched measurement; other magnets' are untested."}, "notes": ["The slab was started in the crystal's magnetic order, and no other was tried at the face.", "The surface stress is rough: in our test on one face of a metal, it went from 0.8 to 1.9 N/m with the mesh and the thickness.", "The moments are sizes, for each element's outermost atoms, however deep those lie. Each is within a sphere whose radius is about 0.4 of its atom's shortest bond, so a change in that bond at the face changes the value by that alone.", "The cut leaves half of one plane on each side, and a face that ends in a whole plane can have very different values.", "The cut breaks 29.3 La–O (2.66 to 2.80 Å) and 4.9 Ti–O (1.96 Å) bonds per nm², for the two new faces together.", "The slab's atoms weren't shaken in DFT, so any distortion that orders the orbitals at the face may have been missed. In our tests with a U on six faces whose ions have a choice of orbitals, shaking lowered two surface energies, by 12 and 23%.", "The slab is bare and stoichiometric. A learned potential (PET-OMat) chose its cut and starting positions, from which r²SCAN relaxed it, with its middle held. A reconstruction may have been missed, and no other thickness was tried.", "The remaining notes are on the crystal's structure and ground state.", "Without a U, r²SCAN can turn an insulating oxide or halide with moments into a metal.", "r²SCAN can give a metal moments that are too large, or that the real one lacks, and can choose the wrong order."], "caution": "Some of these results are doubtful; see the notes after them.", "values": {"surface_energy_J_per_m2": 1.06, "work_function_eV": 2.1, "tensile_surface_stress_averaged_over_directions_N_per_m": 0.9, "outer_atoms_move_out_from_slab_middle_A": {"La": -0.41}, "moment_within_spheres_of_topmost_atoms_μB": {"Ti": 0.72}, "their_moment_within_spheres_in_the_crystal_μB": {"Ti": 0.43}}, "structure": {"cell": {"a": 3.924, "c": 20.527}, "sites": [["La", "2a", 0, 0, 0], ["La", "4e", 0, 0, 0.1846], ["Ti", "4e", 0, 0, 0.4032], ["O", "2b", 0, 0, 0.5], ["O", "4e", 0, 0, 0.2984], ["O", "8g", 0, 0.5, 0.0973]], "relaxed_in": "r²SCAN", "starting_structure": "a calculated one from the Alexandria database", "slab": {"atoms": 72, "thickness_A": 11.6, "surface_cell": {"a": 7.85, "b": 10.63, "gamma": 100.6}}}, "ground_state": {"method": "r²SCAN", "program": "dft", "energy_above_hull_meV_per_atom": 73, "magnetic_order": "antiferromagnetic"}, "notes_on_the_results": {"notes": ["Those differ slightly, which adds to the error of any difference between the runs, and can by itself fail a check.", "Relaxed in a learned potential, the crystal itself gains a little by distorting, which may have lowered this surface energy by up to 0.06 J/m².", "In r²SCAN+U (U = 1.4 eV on Ti) the crystal is a metal. Here it's relaxed and cut without the U, which our slabs keep only for closed shells, or for magnets with a clear gap. The slab's d or f electrons may still have settled in other orbitals than the crystal's, which isn't checked directly.", "Another cut of this face gives 1.06 J/m², as the mean of its two sides."]}, "run_times": {"this_property": ["The learned potential PET-OMat, first guess at the structure, which DFT may not use (12 atoms): 7 s on 4 vCPUs (Intel Xeon).", "The learned potential PET-OMat, screening and relaxations of candidate slabs, 4 runs: from 88 s (at most 96 atoms, 1 face) to 7.1 min (at most 96 atoms, 13 faces) on 16 vCPUs (AMD EPYC), summing to 15 min.", "r²SCAN relaxation in a fixed cell, 3 runs (spin-polarised, cell with vacuum): from 4.8 min (48 atoms, 50 k-points, 6 steps) to 17 min (72 atoms, 20 k-points, 8 steps) on 16 vCPUs (AMD EPYC), summing to 34 min.", "r²SCAN single point, 9 runs (spin-polarised): from 68 s (12 atoms, 1,372 k-points) to 12 min (72 atoms, 42 k-points, cell with vacuum) on 16 vCPUs, summing to 47 min.", "r²SCAN relaxation in a fixed cell, 2 runs (spin-polarised, cell with vacuum): 9.8 min (24 atoms, 100 k-points, 5 steps) and 39 min (36 atoms, 40 k-points, 11 steps) on 16 vCPUs (AMD EPYC).", "r²SCAN single point (24 atoms, 196 k-points, spin-polarised, cell with vacuum): 5.5 min on 16 vCPUs (Intel Xeon).", "Together these used 40 vCPU-hours.", "These runs were for 5 cuts of its faces together."]}}